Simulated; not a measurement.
{"material": "amorphous SiO₂/largely crystalline HfO₂ with an oxide layer of 75% Sr and 25% Ba", "family": "dipole layers between amorphous silica and largely crystalline hafnia", "design": {"dopant": "Ba", "codopant": "Sr", "share": 75}, "added_cations_1e14_per_cm2": {"Ba": 1.81, "Sr": 5.44}, "method": "Learned potentials made this structure. NEP89 quenched the two films, and PET-MAD relaxed them, and then, with every mass set to 25 u, melted the middle of the stack at 5000 K, held it at 3200 K for 4.5 ps, cooled it to 1400 K in 9 ps and then to 100 K, and relaxed it. r²SCAN at 500 eV (PAW, Γ point, dipole correction) then relaxed it for up to 12 steps, towards 0.12 eV/Å. Atoms tagged 0 stayed where the potentials put them, and those tagged 2 moved as one body. The undoped stacks' and crystalline oxides' values were calculated beforehand in the DFT code, with the same PAW files. A threshold shift is the vacuum step of a blank, which is the same stack with a layer of HfO₂, less this stack's.", "check_against_measurements": "This method missed its check: for six elements, differences between mean shifts were 0.32 V off, where 0.25 was allowed and predicting no change gives 0.44. That supports a large change's direction, and not its size. The other quantities are unchecked. No measured shift was compared for Ba. Measured with Sr alone, in other stacks: the most negative of five caps of unknown dose (Kirsch et al., Applied Physics Letters, 2008), whose shifts were 0.25 to 0.6 V in size (Sivasubramani et al., VLSI Symposium 2007).", "limits": "There is no silicon channel, gate metal or fixed charge, and the layer was put at the interface by hand. The potentials have no explicit long-range electrostatics. PET-MAD's energies favour large dipoles more than r²SCAN's do, so it probably exaggerates differences between layers. The slab's free faces can set its gap. The melt's height is fixed by an assumed volume for each oxide, which the added thickness mostly repeats.", "note": "This is one small glass. Its step scatters from glass to glass by 0.6 to 1.2 V, depending on the layer, so only the mean of many is a prediction. A state's shares are as the DFT code divides it among the atoms, and another division would give other shares.", "zero_of_the_shifts": "The blank only adds HfO₂ to HfO₂, which should shift nothing, yet its vacuum step lies 0.26 ± 0.05 V from that of the stack with no layer, for an unknown cause. So the zero of these shifts is unsure by about that much, and those from the blank were mostly more negative than the measured ones.", "threshold_shift_of_all_cells_V": {"mean": -1.08, "standard_error": 0.088, "cells": 127, "mean_from_the_stack_with_no_layer": -0.823}, "r2SCAN": {"vacuum_step_hafnia_less_silica_eV": -0.57, "slab_gap_eV": 4.211, "highest_filled_state_shares": {"Si": 0.01, "O": 0.94, "Hf": 0.05, "Sr": 0.01, "Ba": 0.0}, "lowest_empty_state_shares": {"Si": 0.02, "O": 0.53, "Hf": 0.28, "Sr": 0.17, "Ba": 0.01}, "threshold_shift_V": -1.451, "largest_force_left_eV_per_angstrom": 0.084, "dopants": {"Ba": {"effective_coordination_number": 5.87, "oxygen_bond_angstrom": 2.732, "share_of_its_oxygens_on_Si": 0.54, "share_of_its_oxygens_on_Hf": 0.62}, "Sr": {"effective_coordination_number": 5.15, "oxygen_bond_angstrom": 2.507, "share_of_its_oxygens_on_Si": 0.72, "share_of_its_oxygens_on_Hf": 0.4}}, "Si_O_Si_bridges": 41, "oxygens_on_one_Si": 14, "O_O_bonds": 0}, "structure_from_the_learned_potentials": {"cell_angstrom": [10.5, 10.5, 29.0], "elements": "Si O O Si O O Si O O O O O O O O O O O Si Si O Si O O O O Si Si O O Si O O Si Si O Si O Si Si O O O O Si Si O O O O O O O Si Si O O O Si Si Si O O Si O O O Si O O O Si O Hf Hf O Hf O O O Hf O O Hf O O O O O O Hf Hf Hf O O O O Hf O Hf Hf O O Hf Hf O O Hf O Hf Hf O Hf O Hf O Hf O O O O O Hf O O Hf O O O Hf O O O O O O O O O O O Hf O Hf O O Sr Ba Sr Sr Sr O Sr O Sr Ba O O O O", "tags": "1101100101110010011011110110010001000101000001111001001000110110100010101112221221122122211212112222111212211222211211112211221211212112212211121111111111111111", "positions_angstrom": [[3.202, 9.282, 11.036], [3.639, 6.415, 9.952], [6.627, 9.704, 5.429], [9.796, 0.963, 11.11], [7.542, 4.244, 13.0], [6.718, 4.893, 7.623], [4.509, 2.993, 8.336], [5.887, 2.847, 9.166], [7.6, 8.615, 7.721], [4.729, 2.084, 13.374], [5.901, 6.175, 11.786], [7.478, 9.069, 10.559], [5.556, 5.339, 5.286], [1.045, 4.351, 5.946], [4.196, 10.031, 9.982], [8.348, 3.036, 8.286], [1.243, 9.675, 5.56], [7.462, 4.487, 10.28], [1.038, 5.261, 14.894], [0.204, 8.68, 6.336], [4.174, 8.091, 11.67], [7.477, 9.97, 11.962], [4.543, 10.346, 14.854], [2.015, 8.766, 10.046], [4.457, 6.346, 7.405], [8.157, 0.874, 11.366], [4.955, 6.986, 10.731], [7.862, 9.688, 6.506], [9.864, 2.401, 6.249], [10.159, 4.891, 9.934], [4.021, 10.445, 8.446], [7.293, 3.114, 5.838], [2.915, 6.08, 5.312], [0.487, 3.454, 9.823], [3.371, 5.82, 8.468], [4.822, 3.277, 6.756], [7.117, 3.914, 8.867], [8.23, 6.798, 9.237], [1.555, 5.878, 6.202], [7.318, 5.797, 12.639], [3.652, 4.265, 8.885], [3.831, 10.454, 5.325], [1.917, 5.953, 7.783], [3.85, 1.557, 8.535], [6.113, 4.17, 6.284], [5.478, 0.78, 13.945], [8.736, 6.274, 11.831], [1.474, 6.762, 14.292], [8.3, 9.367, 13.155], [1.891, 1.73, 6.178], [5.171, 9.845, 7.464], [0.027, 1.179, 12.507], [8.015, 0.734, 6.994], [0.844, 2.901, 6.683], [9.288, 6.206, 10.279], [9.223, 9.119, 5.828], [2.683, 10.059, 7.61], [0.941, 3.118, 8.296], [0.475, 8.822, 9.549], [7.283, 8.105, 9.24], [2.395, 0.167, 6.123], [1.532, 5.557, 16.437], [10.394, 7.465, 10.241], [8.362, 2.306, 6.815], [10.282, 10.103, 10.302], [4.749, 7.971, 5.406], [0.517, 7.113, 5.945], [4.431, 6.442, 5.791], [5.772, 7.593, 9.484], [0.293, 8.938, 7.943], [9.889, 2.292, 10.208], [5.069, 9.499, 5.865], [0.178, 8.698, 17.891], [6.153, 2.242, 19.459], [6.718, 2.719, 16.279], [3.736, 9.048, 21.895], [4.853, 7.3, 22.184], [6.218, 0.297, 23.656], [10.276, 7.372, 20.083], [3.734, 5.553, 21.895], [4.851, 0.298, 22.181], [7.542, 3.883, 19.564], [6.772, 1.262, 14.886], [7.516, 9.042, 23.284], [3.736, 2.051, 21.893], [10.392, 0.264, 20.104], [8.986, 5.546, 21.896], [6.262, 2.043, 21.698], [8.66, 0.292, 23.706], [8.561, 3.656, 16.341], [8.947, 7.319, 18.415], [2.268, 9.047, 23.288], [1.08, 5.396, 19.584], [3.412, 3.8, 23.708], [9.905, 5.214, 14.676], [5.066, 3.824, 20.061], [8.66, 3.791, 23.705], [4.85, 3.801, 22.181], [8.665, 7.294, 23.712], [7.513, 2.042, 23.282], [3.914, 7.369, 18.268], [0.012, 2.103, 17.963], [6.167, 4.469, 15.74], [2.265, 2.049, 23.283], [0.943, 7.726, 16.242], [0.969, 3.799, 23.657], [8.987, 9.042, 21.895], [1.027, 9.174, 19.613], [7.644, 1.926, 18.017], [10.104, 7.294, 22.187], [10.1, 3.794, 22.182], [1.016, 9.037, 21.704], [7.516, 5.543, 23.284], [5.125, 2.297, 17.568], [6.432, 8.959, 19.562], [3.417, 7.301, 23.714], [1.16, 1.968, 19.531], [9.283, 7.271, 16.298], [4.798, 5.679, 18.018], [5.536, 0.344, 19.941], [6.264, 9.04, 21.7], [6.224, 7.294, 23.658], [8.066, 5.614, 15.672], [7.291, 6.579, 14.056], [6.219, 3.797, 23.656], [2.265, 5.549, 23.287], [7.51, 7.163, 19.887], [1.012, 2.042, 21.7], [7.989, 9.151, 18.345], [9.124, 3.52, 18.308], [6.263, 5.544, 21.699], [7.525, 5.926, 17.689], [1.013, 5.543, 21.702], [2.164, 3.777, 19.041], [2.199, 7.172, 19.286], [3.411, 0.3, 23.706], [8.985, 2.042, 21.892], [2.256, 0.244, 19.056], [0.974, 7.294, 23.663], [0.97, 0.299, 23.657], [10.329, 3.664, 20.111], [6.314, 5.54, 19.467], [5.011, 7.338, 20.064], [10.101, 0.293, 22.182], [10.06, 5.421, 18.31], [5.19, 8.876, 18.002], [2.37, 2.003, 12.782], [0.03, 8.493, 12.855], [3.882, 0.125, 17.19], [3.515, 8.371, 14.126], [9.938, 3.732, 12.743], [1.652, 3.933, 14.235], [3.502, 4.096, 16.864], [1.537, 3.433, 11.008], [6.375, 2.717, 11.652], [8.986, 10.284, 16.212], [6.032, 0.025, 12.535], [0.755, 9.298, 15.162], [2.926, 8.132, 16.649], [2.63, 9.994, 12.324]]}, "structure_after_r2SCAN": {"cell_angstrom": [10.5, 10.5, 29.0], "elements": "Si O O Si O O Si O O O O O O O O O O O Si Si O Si O O O O Si Si O O Si O O Si Si O Si O Si Si O O O O Si Si O O O O O O O Si Si O O O Si Si Si O O Si O O O Si O O O Si O Hf Hf O Hf O O O Hf O O Hf O O O O O O Hf Hf Hf O O O O Hf O Hf Hf O O Hf Hf O O Hf O Hf Hf O Hf O Hf O Hf O O O O O Hf O O Hf O O O Hf O O O O O O O O O O O Hf O Hf O O Sr Ba Sr Sr Sr O Sr O Sr Ba O O O O", "tags": "1101100101110010011011110110010001000101000001111001001000110110100010101112221221122122211212112222111212211222211211112211221211212112212211121111111111111111", "positions_angstrom": [[3.234, 9.254, 11.018], [3.642, 6.412, 9.947], [6.627, 9.704, 5.429], [9.817, 0.938, 11.095], [7.637, 4.246, 12.974], [6.718, 4.893, 7.623], [4.509, 2.993, 8.336], [5.885, 2.857, 9.169], [7.6, 8.615, 7.721], [4.758, 2.012, 13.293], [5.916, 6.12, 11.745], [7.524, 9.025, 10.502], [5.556, 5.339, 5.286], [1.045, 4.351, 5.946], [4.213, 10.026, 9.972], [8.348, 3.036, 8.286], [1.243, 9.675, 5.56], [7.483, 4.489, 10.271], [1.17, 5.202, 14.831], [0.204, 8.68, 6.336], [4.229, 8.077, 11.631], [7.516, 9.925, 11.895], [4.636, 10.279, 14.78], [2.05, 8.735, 10.024], [4.457, 6.346, 7.405], [8.18, 0.839, 11.311], [4.981, 6.954, 10.704], [7.862, 9.688, 6.506], [9.864, 2.401, 6.249], [10.193, 4.871, 9.933], [4.021, 10.445, 8.446], [7.293, 3.114, 5.838], [2.915, 6.08, 5.312], [0.509, 3.432, 9.826], [3.371, 5.82, 8.468], [4.822, 3.277, 6.756], [7.117, 3.914, 8.867], [8.272, 6.756, 9.166], [1.555, 5.878, 6.202], [7.355, 5.785, 12.575], [3.652, 4.265, 8.885], [3.831, 10.454, 5.325], [1.917, 5.953, 7.783], [3.85, 1.557, 8.535], [6.113, 4.17, 6.284], [5.53, 0.704, 13.831], [8.747, 6.296, 11.768], [1.604, 6.677, 14.18], [8.351, 9.324, 13.072], [1.891, 1.73, 6.178], [5.171, 9.845, 7.464], [0.038, 1.169, 12.493], [8.015, 0.734, 6.994], [0.844, 2.901, 6.683], [9.319, 6.19, 10.235], [9.223, 9.119, 5.828], [2.683, 10.059, 7.61], [0.941, 3.118, 8.296], [0.509, 8.806, 9.539], [7.312, 8.054, 9.211], [2.395, 0.167, 6.123], [1.655, 5.538, 16.374], [10.425, 7.441, 10.194], [8.362, 2.306, 6.815], [10.33, 10.088, 10.295], [4.749, 7.971, 5.406], [0.517, 7.113, 5.945], [4.431, 6.442, 5.791], [5.805, 7.539, 9.454], [0.293, 8.938, 7.943], [9.911, 2.272, 10.197], [5.069, 9.499, 5.865], [0.232, 8.611, 17.733], [6.24, 2.104, 19.252], [6.793, 2.632, 16.085], [3.822, 8.888, 21.675], [4.939, 7.14, 21.964], [6.304, 0.137, 23.436], [10.365, 7.211, 19.869], [3.82, 5.393, 21.676], [4.937, 0.139, 21.961], [7.615, 3.758, 19.339], [6.871, 1.212, 14.665], [7.603, 8.882, 23.065], [3.822, 1.891, 21.674], [10.482, 0.114, 19.888], [9.072, 5.386, 21.676], [6.348, 1.883, 21.478], [8.747, 0.133, 23.487], [8.629, 3.553, 16.145], [9.019, 7.199, 18.239], [2.354, 8.887, 23.069], [1.152, 5.26, 19.346], [3.498, 3.64, 23.488], [10.044, 5.141, 14.585], [5.149, 3.673, 19.846], [8.747, 3.631, 23.486], [4.937, 3.641, 21.962], [8.752, 7.134, 23.493], [7.599, 1.882, 23.062], [3.99, 7.207, 18.068], [0.078, 1.932, 17.737], [6.209, 4.359, 15.547], [2.351, 1.889, 23.064], [1.024, 7.679, 16.11], [1.055, 3.639, 23.438], [9.074, 8.882, 21.675], [1.145, 9.033, 19.426], [7.737, 1.783, 17.82], [10.191, 7.134, 21.967], [10.187, 3.634, 21.962], [1.102, 8.878, 21.484], [7.602, 5.383, 23.065], [5.224, 2.194, 17.372], [6.516, 8.804, 19.357], [3.503, 7.141, 23.495], [1.237, 1.821, 19.319], [9.377, 7.163, 16.141], [4.84, 5.514, 17.8], [5.59, 0.192, 19.685], [6.35, 8.88, 21.48], [6.31, 7.134, 23.438], [8.144, 5.527, 15.522], [7.314, 6.578, 13.98], [6.305, 3.637, 23.436], [2.351, 5.389, 23.068], [7.582, 7.014, 19.694], [1.098, 1.883, 21.48], [8.091, 9.041, 18.198], [9.203, 3.372, 18.116], [6.35, 5.384, 21.48], [7.574, 5.822, 17.489], [1.1, 5.383, 21.482], [2.225, 3.621, 18.805], [2.279, 7.038, 19.098], [3.498, 0.14, 23.486], [9.071, 1.882, 21.672], [2.351, 0.108, 18.878], [1.06, 7.134, 23.443], [1.056, 0.139, 23.437], [10.407, 3.496, 19.884], [6.373, 5.398, 19.25], [5.076, 7.177, 19.846], [10.188, 0.133, 21.962], [10.106, 5.27, 18.107], [5.333, 8.654, 17.769], [2.409, 1.924, 12.751], [0.079, 8.425, 12.806], [4.064, -0.002, 17.131], [3.634, 8.286, 14.08], [10.004, 3.665, 12.719], [1.818, 3.843, 14.265], [3.584, 3.931, 16.587], [1.57, 3.397, 10.998], [6.434, 2.697, 11.664], [9.179, 10.338, 16.223], [6.046, -0.056, 12.421], [0.849, 9.25, 15.04], [2.997, 8.108, 16.52], [2.657, 9.951, 12.308]]}, "run_times": ["melt and quench of 2 cells with the learned potential PET-MAD, 64 runs (160 atoms): 2,636 to 7,212 s each on 4 vCPUs (AMD EPYC, Intel Xeon).", "r²SCAN relaxation, 127 runs (160 atoms): 93 to 1,221 s each on 16 vCPUs (AMD EPYC, Intel Xeon).", "HSE06 single point, 4 runs (160 atoms): 686 to 1,504 s each on 16 vCPUs (AMD EPYC, Intel Xeon)."]}